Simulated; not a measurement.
{"formula": "Y2ScAg3", "space_group": "P4/mmm", "property": "electric field gradients and quadrupole couplings", "method": {"name": "r²SCAN", "program": "dft", "known_error": "In our tests on 74 crystals, 83 quadrupole couplings of various elements lay typically 10% from the measured ones, and within 25% four times in five, though small ones can be far off."}, "notes": ["The gradients are for atoms at rest. Vzz is the tensor's principal value of largest size. A coupling is the size of eQVzz/h, for the isotope's tabulated quadrupole moment Q (Stone, IAEA, INDC(NDS)-0833, 2021). A site's number counts its element's sites in the structure's order."], "caution": "Some of these results are doubtful; see the notes after them.", "values": {"sites": {"Y": {"Vzz_1e21_V_per_m2": -1.37, "asymmetry": 0.0}, "Sc": {"Vzz_1e21_V_per_m2": 0.95, "asymmetry": 0.0, "Vzz_axis": "along c", "isotope": "45Sc", "quadrupole_coupling_size_MHz": 5.03, "highest_NQR_line_MHz": 1.08}, "Ag1": {"Vzz_1e21_V_per_m2": 0.53, "asymmetry": 0.0}, "Ag2": {"Vzz_1e21_V_per_m2": -1.08, "asymmetry": 0.0}}}, "structure": {"cell": {"a": 3.554, "c": 10.67}, "sites": [["Y", "2g", 0, 0, 0.3268], ["Sc", "1a", 0, 0, 0], ["Ag", "1d", 0.5, 0.5, 0.5], ["Ag", "2h", 0.5, 0.5, 0.1478]], "relaxed_in": "r²SCAN", "starting_structure": "a calculated one from the Alexandria database"}, "ground_state": {"method": "r²SCAN", "program": "dft", "energy_above_hull_meV_per_atom": 10, "magnetic_order": "none"}, "notes_on_the_results": {"notes": ["At Y, Ag1 and Ag2, a coarser mesh of k-points may change the gradient by up to a quarter, or by 0.04 × 10²¹ V/m² where it is small."]}, "run_times": {"this_property": ["r²SCAN single point with electric field gradients (6 atoms, 2,890 k-points): 12 s on 16 vCPUs (AMD EPYC).", "r²SCAN single point with electric field gradients (6 atoms, 1,296 k-points): 19 s on 4 vCPUs (AMD EPYC).", "Together these used 4.5 vCPU-minutes."]}}